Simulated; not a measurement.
{"formula": "CsK2CaBr5", "space_group": "Immm", "property": "refractive index and optical absorption", "method": {"name": "r²SCAN+rVV10 by independent particles, moved to HSE06's gap, without excitons, local fields, phonons or spin–orbit coupling", "program": "dft", "known_error": "In our tests on 54 crystals with direct gaps over 1.2 eV, it missed the refractive index measured below the gap by 3% on average, while Abbe numbers were about a quarter too high, and absorption near the edge was often only half the measured."}, "notes": ["The onsets rest on HSE06's gap, which is too narrow in such halides, and leave out excitons, which lower a real edge and so take back part of that error. In our tests on five, that gap lay from 1.5 eV under the measured edge of absorption to 0.3 above it.", "The remaining notes are on the crystal's structure and ground state.", "The gap of a halide in r²SCAN+rVV10 is typically 25 to 35% too narrow, by our tests."], "values": {"refractive_index_at_long_wavelengths": 1.65, "electronic_permittivity": 2.74, "refractive_index_at_589_nm": 1.68, "refractive_index_at_589_nm_by_polarisation": {"along a": 1.69, "along b": 1.67, "along c": 1.68}, "birefringence_at_long_wavelengths": 0.011, "birefringence_at_589_nm": 0.012, "abbe_number": 36, "onset_of_direct_absorption_at_1_per_μm_eV": 5.46, "onset_above_band_gap_eV": 0.24, "onset_of_direct_absorption_at_10_per_μm_eV": 6.35, "direct_absorption_at_589_nm_per_μm": 0, "efficiency_of_an_ideal_solar_cell_0.5_μm_thick_by_direct_absorption_percent": 0.0}, "structure": {"cell": {"a": 5.466, "b": 7.892, "c": 15.676}, "sites": [["Cs", "2a", 0, 0, 0], ["K", "4j", 0.5, 0, 0.2939], ["Ca", "2c", 0.5, 0.5, 0], ["Br", "2d", 0.5, 0, 0.5], ["Br", "8l", 0, 0.2481, 0.3665]], "relaxed_in": "r²SCAN+rVV10", "starting_structure": "a calculated one from the Alexandria database"}, "ground_state": {"method": "r²SCAN+rVV10", "program": "dft", "energy_above_hull_meV_per_atom": 38, "magnetic_order": "none"}, "notes_on_the_results": {"notes": ["Every transition is moved up by 0.63 eV, which makes the least direct gap 5.26 eV, as in HSE06. The band gap in HSE06 is 5.21 eV, and without phonons nothing is absorbed between the two.", "The transition across r²SCAN+rVV10's least direct gap, at Γ, is allowed: its Kane energy 2|p|²/m is 1.41 eV, as a mean over polarisations (0.00 along a, 4.2 along b and 0.00 along c). That is summed over the 2 transitions within about 0.03 eV of the lowest.", "Some polarisation reaches 1 per μm at 5.28 eV, and at 5.74 eV all of them do, a spread of 0.46 eV. By axis, it is first reached at 5.74 eV along a, 5.28 eV along b and 5.67 eV along c.", "Up to 12 eV, the mean ε₂, smoothed by 0.1 eV, has peaks of 3.5 at 7.0 eV, 3.4 at 8.3 eV and 3.6 at 9.5 eV."]}, "run_times": {"this_property": ["HSE06 single point with band energies (9 atoms, 16 k-points, bands at 4 k-points): 18 s on 16 vCPUs (Intel Xeon).", "r²SCAN+rVV10 single point with independent-particle optics (9 atoms, 48 k-points, 99 bands, k·p interpolation between the k-points): 63 s on 4 vCPUs (Intel Xeon).", "r²SCAN+rVV10 single point with independent-particle optics (9 atoms, 48 k-points, 1 k-point for the optics, 36 empty bands): 50 s on 4 vCPUs (Intel Xeon).", "Together these used 12 vCPU-minutes."]}}